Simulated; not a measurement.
{"formula": "CrMnIr2", "space_group": "Pmm2", "property": "altermagnetism and spin splitting", "method": {"name": "r²SCAN", "program": "dft", "known_error": "Its classing of a given order agreed with a second analysis for all 137 antiferromagnets in our tests, so it is as sure as the calculated order and structure."}, "notes": ["In the calculated order, spins are opposed in all of the Cr–Mn pairs at 2.70 Å and in all of the Cr–Cr pairs at 2.76 Å. The real crystal's pattern can be another.", "The values leave out spin–orbit coupling.", "The remaining notes are on the crystal's structure and ground state.", "r²SCAN puts the magnetic metals Cr, Fe and Co too low in energy beside many of their compounds, so one that has been made can seem unstable, most of all where that element is among its competing phases.", "r²SCAN can give a metal moments that are too large, or that the real one lacks, and can choose the wrong order."], "values": {"is_altermagnet": false, "largest_spin_moment_within_a_sphere_μB": 3.43}, "structure": {"cell": {"a": 2.759, "b": 4.329, "c": 4.571}, "sites": [["Cr", "1a", 0, 0, 0], ["Mn", "1b", 0, 0.5, 0.3538], ["Ir", "1c", 0.5, 0, 0.5028], ["Ir", "1d", 0.5, 0.5, 0.8522]], "relaxed_in": "r²SCAN", "starting_structure": "a calculated one from the Open Quantum Materials Database"}, "ground_state": {"method": "r²SCAN", "program": "dft", "energy_above_hull_meV_per_atom": 42, "magnetic_order": "antiferromagnetic"}, "notes_on_the_results": {"notes": ["It isn't an altermagnet, since a translation takes one spin's atoms to the other's, which makes the two spins' bands the same at every k-point. None of the orders that were searched is one.", "The remaining notes are on the crystal's structure and ground state.", "The crystal lies 42 meV per atom above another structure of this formula, one from Alexandria in space group P4/mmm."]}}